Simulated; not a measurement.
{"formula": "Zr6CuSe2", "space_group": "P-62m", "property": "electric field gradients and quadrupole couplings", "method": {"name": "r²SCAN", "program": "dft", "known_error": "In our tests on 74 crystals, 83 quadrupole couplings of various elements lay typically 10% from the measured ones, and within 25% four times in five, though small ones can be far off."}, "notes": ["The gradients are for atoms at rest. Vzz is the tensor's principal value of largest size. A coupling is the size of eQVzz/h, for the isotope's tabulated quadrupole moment Q (Stone, IAEA, INDC(NDS)-0833, 2021). A site's number counts its element's sites in the structure's order."], "caution": "Some of these results are doubtful; see the notes after them.", "values": {"sites": {"Zr1": {"Vzz_1e21_V_per_m2": -11.4, "asymmetry": 0.26, "isotope": "91Zr", "quadrupole_coupling_size_MHz": 48.4, "highest_NQR_line_MHz": 14.3}, "Zr2": {"Vzz_1e21_V_per_m2": -6.69, "asymmetry": 0.5, "isotope": "91Zr", "quadrupole_coupling_size_MHz": 28.5, "highest_NQR_line_MHz": 8.17}, "Cu": {"Vzz_1e21_V_per_m2": -2.85, "asymmetry": 0.0, "Vzz_axis": "along c", "isotope": "63Cu", "quadrupole_coupling_size_MHz": 15.2, "highest_NQR_line_MHz": 7.58}, "Se": {"Vzz_1e21_V_per_m2": -2.21, "asymmetry": 0.0}}}, "structure": {"cell": {"a": 7.417, "c": 3.72}, "sites": [["Zr", "3f", 0.4157, 0, 0], ["Zr", "3g", 0.7517, 0, 0.5], ["Cu", "1a", 0, 0, 0], ["Se", "2d", "1/3", "2/3", 0.5]], "relaxed_in": "r²SCAN", "starting_structure": "a calculated one from the Alexandria database"}, "ground_state": {"method": "r²SCAN", "program": "dft", "energy_above_hull_meV_per_atom": 23, "magnetic_order": "none"}, "notes_on_the_results": {"notes": ["By Löwdin's projections, Cu's d orbitals hold 9.56 electrons, and dxy + dx²−y² − (dxz + dyz)/2 − dz² is +0.01, with z along the axis of Vzz. These counts move charge from anions to cations, so they compare only between sites with like neighbours, and to about 0.03 electron. A positive imbalance makes Vzz more positive, but uneven p orbitals, which aren't counted, often outweigh it.", "At Zr1, Zr2 and Se, a coarser mesh of k-points may change the gradient by up to a quarter, or by 0.04 × 10²¹ V/m² where it is small.", "The remaining notes are on the crystal's structure and ground state.", "The crystal lies 23 meV per atom above another structure of this formula, one built by analogy with a form of Zr₆FeSe₂, in space group Pnnm."]}, "run_times": {"this_property": ["r²SCAN single point with electric field gradients (9 atoms, 2,662 k-points): 13 s on 16 vCPUs (AMD EPYC).", "r²SCAN single point with electric field gradients (9 atoms, 1,377 k-points): 26 s on 4 vCPUs (AMD EPYC).", "r²SCAN single point (9 atoms, 637 k-points): 19 s on 4 vCPUs (AMD EPYC).", "Together these used 6.5 vCPU-minutes."]}}